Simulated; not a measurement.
{"formula": "Ba2ZnGe2O7", "space_group": "P-42_1m", "property": "point defect", "of": {"defect": "Ba vacancy"}, "method": {"name": "r²SCAN supercell at one k-point, searched from several starting structures in PBEsol, corrected for its size, and set against HSE06's band edges", "program": "VASP 6.6.1, with our DFT code for the band edges and the permittivity, and pydefect 0.10.1 for the correction", "known_error": "This sort of defect wasn't checked systematically, but donors' levels deeper than 0.1 eV were 0.4 eV from measured ones on average, and anion vacancies' 0.6 eV; formation energies were 0.5 eV off for Schottky and Frenkel pairs, nearly all in halides, and a like calculation of neutral oxygen vacancies was 0.8 eV off."}, "notes": ["Charges from +4 to −2 were calculated, in a supercell of 48 atoms whose images lie 10.1 Å apart. There, at one mean-value k-point, away from Γ, VASP relaxed 45 defect structures with PBEsol, and then, with r²SCAN, the best at each charge that the defect held. A relaxation stops, often at its first step in the second functional, once it is predicted to gain under 4 meV more in the first or 8 meV in the second, and that gain is counted. One that runs out of steps may have up to 50 meV left. The size correction (after Kumagai and Oba) uses a static permittivity of 7.9 to 9.5 by axis.", "Each charge's spin was chosen at a k-point that splits degenerate levels, and in PBEsol unless another came close there, so a higher one may be the true one. Only the nearest neighbours are listed, so longer bonds may be left out.", "The remaining notes are on the crystal's structure and ground state.", "The gap in r²SCAN is typically 20 to 30% too narrow, by our tests."], "caution": "Some of these results are doubtful; see the notes after them.", "structure": {"cell": {"a": 8.364, "c": 5.574}, "sites": [["Ba", "4e", 0.1652, 0.6652, 0.4924], ["Zn", "2a", 0, 0, 0], ["Ge", "4e", 0.3587, 0.8587, 0.0387], ["O", "2c", 0, 0.5, 0.8421], ["O", "4e", 0.3614, 0.8614, 0.7295], ["O", "8f", 0.0798, 0.183, 0.8134]], "relaxed_in": "r²SCAN", "starting_structure": "a calculated one from the Materials Project"}, "values": {"stable_charges": null, "transition_levels": null, "formation_energy_with_fermi_level_at_valence_band_top_eV": null, "formation_energy_with_fermi_level_in_mid_gap_eV": null}, "ground_state": {"method": "r²SCAN", "program": "our DFT code", "energy_above_hull_meV_per_atom": 0, "magnetic_order": "none"}, "notes_on_the_results": {"notes": ["The band edges are HSE06's, by our DFT code, 5.0 eV apart. Aligned by the mean electrostatic potential, HSE06's valence-band top lies 0.92 eV below r²SCAN's, and its conduction-band bottom 0.37 eV above r²SCAN's, whose gap is 3.75 eV with the supercell's settings. Unless it is said below, a deep level stays put while those edges move, so its depth changes by that edge's shift.", "The defect's levels aren't settled, since at a charge of +2 and +1 the whole cell rearranged. Started from the same rearrangement, the perfect supercell gains nothing that matters in PBEsol, so the rearrangement is the defect's own, and reaches too far for this cell.", "The study goes on without counting those runs of the defect, so none of the numbers below is settled. As the Fermi level rises through the gap, the defect's charge goes from +2 to 0, then −1, then −2. (+2/0) isn't settled: at a charge of +1, a state that holds its electron may be missing. Whatever that state's energy, the charges +2 and 0 cross 0.25 eV above the valence-band top and 4.79 eV below the conduction-band bottom. The charge of 0 may not be stable at all, since the state at a charge of +1 may lie lower. (0/−1) isn't settled: it comes out 0.63 eV above the valence-band top and 4.41 eV below the conduction-band bottom, but would move towards the trapped hole's level by as much as that one is too deep. The crossing (0/−2) doesn't depend on that, and lies 1.20 eV above the valence-band top. (−1/−2) lies 1.77 eV above the valence-band top and 3.27 eV below the conduction-band bottom: its hole traps itself on a single O (one with 2 Ba and 1 Ge neighbours). That comes from the closed shell's own orbital, counted from the band edge, which avoids the self-interaction that spreads such a carrier. This level moves with that edge, so HSE06's shift is no part of its depth.", "At a charge of −2, its 8 nearest O (at first 2.67 to 3.00 Å away) move by up to 0.4 Å outwards and 0.2 Å inwards. At a charge of 0, one O atom nearby moves 2.0 Å towards the site, and then has 1 Ge at 1.73 Å, while one other O atom moves 2.0 Å, and two O have formed a bond of 1.50 Å. At a charge of +2, with two unpaired electrons and 98% of the atoms' spin on two O, one O atom nearby moves 1.5 Å towards the site, and then has 1 O at 1.22 Å, while one other O atom moves 1.3 Å towards the site. At a charge of −1 the defect has the trapped hole. 83% of its orbital is on one O. The O's bond to Ge, of 1.72 Å, lengthens by 0.08 Å, and its 2 bonds to Ba, of 2.71 Å, lengthen by 0.18 Å.", "Formation energy, not settled: 2.20 eV with the Fermi level in mid-gap (4.35 eV at the valence-band top and −2.84 eV at the conduction-band bottom), under the conditions of growth that favour the defect most, with a chemical potential, counted from the element at 0 K, of −5.93 eV for Ba, in equilibrium with O₂ gas at 1000 K and 1 bar, solid BaGe₄O₉ from the Materials Project and solid Zn₂GeO₄ from Alexandria. Under the conditions that favour it least, it costs 2.70 eV more. Where the energy is below zero, the defect would form until it had moved the Fermi level.", "At a charge of −1 the defect can capture an electron from the conduction-band bottom, which frees 3.27 eV. Its luminescence isn't settled, since its levels aren't, so these numbers are only for information. The atoms then move, by 3.7 amu^½ Å in mass-weighted distance, and give 1.17 eV to phonons, so the emission peaks at 2.10 eV. Of that relaxation, 0.44 eV is the correction for the cell's size, mostly for the ions' polarisation beyond it. The motion and its forces are only those within the cell. By the forces that set off that motion, the phonons' mean energy is 57 meV, and so the Huang–Rhys factor is 21. That makes the band 0.61 eV wide at half its height in the cold, and 0.68 eV at 300 K. The two states' parabolas cross 0.94 eV up, which is the classical barrier to capture without light. Any error in HSE06's gap passes into these energies.", "At a charge of +4, +3, +2, +1 and 0 at least one starting structure didn't settle, or rearranged the whole cell, and is left out. At a charge of 0 or above, the vacancy's holes can bond the anions around it in many ways. So further starting structures brought those anions together, or moved one towards the empty site. The most promising new structures, if any, were also relaxed in r²SCAN, and count where it finds them clearly lower. A still lower one isn't ruled out.", "These further numbers aren't settled. States at a charge of +2 and +1 aren't counted, since the whole cell rearranged. If they are counted, then by r²SCAN's own states, at +2, +1, 0 and −2, without the trapped one, (+2/0) lies 0.88 eV above the valence-band top, the metastable (+2/+1) lies 1.01 eV above the valence-band top and the uncounted state at a charge of +1 misses being stable by 0.12 eV."]}, "run_times": {"this_property": ["Our DFT code, r²SCAN single point (24 atoms, 24 k-points): 20 s on 4 vCPUs (AMD EPYC).", "Our DFT code, HSE06 single point (24 atoms, 16 k-points): 74 s on 16 vCPUs (AMD EPYC).", "Our DFT code, r²SCAN single point with band energies (24 atoms, 54 k-points, bands at 4 k-points): 30 s on 4 vCPUs (AMD EPYC).", "Our DFT code, r²SCAN DFPT Γ-point phonons, permittivity and Born charges with their ground state (24 atoms, 24 k-points, further k-points of its own for the field's response): 79 s on 16 vCPUs (AMD EPYC).", "pydefect, finite-size charge corrections, 46 runs: 2 to 3 s each on 4 vCPUs (AMD EPYC), summing to 2.0 min.", "Its runs, timed or not, include those on the perfect crystal, and any on an element, but not those behind its hull of competing phases."]}}